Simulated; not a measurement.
{"material": "amorphous SiO₂/largely crystalline HfO₂ with an oxide layer of 75% Y and 25% Eu", "family": "dipole layers between amorphous silica and largely crystalline hafnia", "design": {"dopant": "Y", "codopant": "Eu", "share": 25}, "added_cations_1e14_per_cm2": {"Eu": 1.81, "Y": 5.44}, "method": "Learned potentials made this structure. NEP89 quenched the two films, and PET-MAD relaxed them, and then, with every mass set to 25 u, melted the middle of the stack at 5000 K, held it at 3200 K for 4.5 ps, cooled it to 1400 K in 9 ps and then to 100 K, and relaxed it. r²SCAN in VASP at 420 eV (PAW, Γ point, dipole correction) then relaxed it for up to 12 steps, towards 0.12 eV/Å. Atoms tagged 0 stayed where the potentials put them, and those tagged 2 moved as one body. A threshold shift is the vacuum step of a blank, which is the same stack with a layer of HfO₂, less this stack's. The learned potential is poor for open 4f shells, so it melted Y in place of Eu, and only the DFT relaxation tells the two apart. There Eu is trivalent, with its 4f electrons held in the core, so their levels are left out of the gap. Our DFT code has no PAW file of Eu, Gd or Yb with 4f in the core, so VASP calculated these cells. The undoped ones are our DFT code's.", "check_against_measurements": "This method missed its check: for six elements, differences between mean shifts were 0.32 V off, where 0.25 was allowed and predicting no change gives 0.44. That supports a large change's direction, and not its size. The other quantities are unchecked. No measured shift was compared for Eu. Measured with Y alone, in other stacks: −0.14 V for 0.1 nm of its oxide, and −0.22 V for 0.7 nm (Zheng et al., IEEE Transactions on Electron Devices, 2022).", "limits": "There is no silicon channel, gate metal or fixed charge, and the layer was put at the interface by hand. The potentials have no explicit long-range electrostatics. PET-MAD's energies favour large dipoles more than r²SCAN's do, so it probably exaggerates differences between layers. The slab's free faces can set its gap. The melt's height is fixed by an assumed volume for each oxide, which the added thickness mostly repeats.", "note": "This is one small glass. Its step scatters from glass to glass by 0.6 to 1.2 V, depending on the layer, so only the mean of many is a prediction. A state's shares are of its weight inside VASP's PAW spheres, and another division would give other shares.", "zero_of_the_shifts": "The blank only adds HfO₂ to HfO₂, which should shift nothing, yet its vacuum step lies 0.26 ± 0.05 V from that of the stack with no layer, for an unknown cause. So the zero of these shifts is unsure by about that much, and those from the blank were mostly more negative than the measured ones.", "threshold_shift_of_all_cells_V": {"mean": -0.601, "standard_error": 0.073, "cells": 128, "mean_from_the_stack_with_no_layer": -0.336}, "r2SCAN": {"vacuum_step_hafnia_less_silica_eV": -0.699, "slab_gap_eV": 3.825, "highest_filled_state_shares": {"O": 0.95, "Si": 0.0, "Hf": 0.03, "Y": 0.01, "Eu": 0.0}, "lowest_empty_state_shares": {"O": 0.14, "Si": 0.0, "Hf": 0.86, "Y": 0.0, "Eu": 0.0}, "threshold_shift_V": -1.229, "largest_force_left_eV_per_angstrom": 0.26, "dopants": {"Eu": {"effective_coordination_number": 5.32, "oxygen_bond_angstrom": 2.312, "share_of_its_oxygens_on_Si": 0.58, "share_of_its_oxygens_on_Hf": 0.5}, "Y": {"effective_coordination_number": 5.77, "oxygen_bond_angstrom": 2.281, "share_of_its_oxygens_on_Si": 0.52, "share_of_its_oxygens_on_Hf": 0.48}}, "Si_O_Si_bridges": 41, "oxygens_on_one_Si": 14, "O_O_bonds": 0}, "structure_from_the_learned_potentials": {"cell_angstrom": [10.5, 10.5, 29.0], "elements": "O O O O Si O O Si Si Si O O Si O O O O Si Si O O O O O Si Si O Si O O O O O Si Si Si O Si Si Si Si O O O O O O Si O O O O O O O O O O Si Si Si O O Si O O Si O O O Si O O O O O Hf O O Hf O O O O Hf O O O O O O O Hf O Hf O Hf O O Hf O O Hf Hf Hf Hf O Hf Hf O O Hf O O Hf O O O O O O Hf Hf O Hf O O O O O Hf Hf Hf O O Hf O Hf O O Hf O O O O O Y O Y Y O Y O O O Y Eu O O O Y Eu O O", "tags": "10110100000110001001000101100101011111111000110110010101111011101001000121111222212212211111221112221112111221121212212121112112121222221221122211111111111111111111", "positions_angstrom": [[2.188, 9.832, 9.751], [8.428, 9.501, 7.346], [1.378, 2.58, 9.411], [1.334, 4.172, 15.292], [6.46, 1.243, 5.869], [3.493, 2.42, 14.963], [7.334, 5.438, 5.586], [0.918, 10.482, 6.384], [5.293, 10.36, 8.114], [8.407, 6.592, 6.045], [3.147, 2.494, 5.952], [9.982, 2.467, 17.017], [8.57, 9.571, 10.597], [2.041, 4.934, 5.923], [6.105, 4.55, 7.836], [6.341, 0.931, 7.462], [4.804, 10.45, 9.695], [0.314, 2.493, 8.196], [7.405, 8.448, 8.041], [9.986, 10.022, 9.859], [0.814, 1.424, 7.106], [8.409, 8.034, 5.214], [5.873, 8.886, 7.653], [2.908, 6.991, 9.901], [0.693, 5.272, 6.79], [3.419, 10.402, 10.61], [5.715, 1.689, 12.163], [3.574, 0.929, 5.998], [9.287, 2.164, 8.589], [5.256, 2.896, 9.864], [3.861, 0.274, 7.473], [2.616, 1.28, 11.283], [2.281, 0.068, 5.486], [0.779, 9.3, 9.2], [1.107, 5.715, 14.906], [1.581, 5.032, 12.018], [3.118, 5.535, 12.031], [1.395, 6.556, 9.55], [8.834, 1.919, 10.176], [6.753, 4.366, 13.709], [1.362, 9.445, 14.72], [7.872, 6.982, 7.537], [10.147, 10.115, 5.435], [5.003, 0.852, 5.2], [3.764, 9.704, 11.994], [0.453, 7.83, 9.769], [0.218, 3.897, 7.455], [6.175, 2.94, 11.23], [0.413, 8.714, 13.671], [9.927, 5.966, 6.019], [1.153, 6.205, 8.018], [5.056, 7.237, 11.636], [7.592, 0.254, 5.209], [2.584, 6.359, 15.225], [3.555, 4.084, 7.963], [7.757, 3.006, 10.713], [10.32, 6.489, 15.472], [6.118, 4.243, 12.2], [1.294, 2.24, 10.991], [6.264, 4.364, 6.204], [4.039, 6.313, 10.883], [7.939, 0.599, 10.588], [0.885, 5.426, 10.6], [4.898, 4.13, 8.877], [10.185, 1.887, 11.151], [6.743, 2.852, 5.755], [3.355, 4.049, 6.338], [1.547, 3.415, 12.074], [0.94, 9.397, 7.588], [4.732, 4.597, 5.649], [8.635, 9.6, 5.737], [7.686, 8.6, 9.636], [4.673, 9.585, 21.985], [2.683, 6.351, 18.271], [4.686, 7.834, 19.81], [6.293, 4.816, 19.595], [9.891, 2.574, 19.123], [7.442, 0.839, 23.745], [2.144, 9.584, 21.779], [0.902, 2.586, 23.367], [7.441, 7.841, 23.756], [7.709, 4.428, 16.376], [7.441, 4.334, 23.751], [4.998, 4.34, 23.793], [4.634, 9.806, 19.242], [4.998, 7.834, 23.796], [4.677, 2.588, 21.98], [7.553, 6.719, 17.758], [1.042, 8.948, 16.249], [8.75, 4.086, 20.12], [3.358, 4.581, 20.142], [10.058, 9.502, 18.802], [6.146, 2.586, 23.374], [9.92, 9.585, 21.988], [8.137, 2.566, 16.251], [1.168, 7.835, 20.181], [6.518, 2.628, 19.736], [5.0, 0.838, 23.796], [7.393, 6.094, 21.796], [6.145, 9.585, 23.377], [3.015, 9.165, 14.627], [8.378, 7.85, 20.203], [6.597, 9.451, 16.006], [0.896, 6.086, 23.37], [2.702, 2.644, 19.44], [1.324, 9.748, 19.715], [1.016, 1.337, 19.218], [3.558, 7.836, 22.265], [6.141, 6.087, 23.377], [0.886, 3.882, 19.552], [8.909, 1.044, 20.19], [8.806, 7.838, 22.278], [4.75, 2.59, 19.078], [7.391, 9.587, 21.792], [8.116, 5.962, 19.49], [4.675, 6.088, 21.977], [10.254, 4.34, 23.798], [7.642, 5.735, 13.893], [2.195, 7.839, 23.743], [3.362, 0.671, 20.169], [9.922, 6.089, 21.984], [4.613, 5.892, 19.168], [8.134, 9.771, 19.545], [2.735, 9.367, 18.429], [3.561, 4.337, 22.262], [7.753, 9.416, 17.661], [7.71, 2.345, 18.194], [2.148, 2.588, 21.779], [5.01, 5.758, 17.213], [2.195, 4.333, 23.736], [6.75, 6.137, 15.984], [3.563, 0.836, 22.262], [8.809, 4.338, 22.277], [10.255, 0.837, 23.796], [9.924, 2.59, 21.984], [0.9, 9.584, 23.369], [10.026, 6.196, 18.686], [8.812, 0.837, 22.274], [2.195, 0.834, 23.733], [7.666, 0.679, 15.453], [1.314, 5.954, 19.649], [2.145, 6.092, 21.783], [10.252, 7.834, 23.8], [7.397, 2.592, 21.79], [5.419, 7.732, 15.451], [7.543, 2.951, 14.083], [4.612, 8.196, 13.443], [8.456, 9.14, 12.149], [1.468, 2.146, 16.008], [3.698, 0.86, 13.605], [8.024, 8.019, 15.397], [9.628, 7.926, 17.188], [5.013, 9.625, 17.277], [4.825, 5.345, 9.896], [2.692, 3.063, 17.52], [3.234, 8.043, 16.696], [3.674, 4.389, 15.93], [5.703, 10.082, 14.075], [1.43, 0.571, 14.478], [0.749, 5.723, 13.236], [9.231, 7.393, 13.641], [7.354, 0.73, 13.234], [5.545, 4.736, 14.763], [6.302, 0.384, 19.673]]}, "structure_after_r2SCAN": {"cell_angstrom": [10.5, 10.5, 29.0], "elements": "O O O O Si O O Si Si Si O O Si O O O O Si Si O O O O O Si Si O Si O O O O O Si Si Si O Si Si Si Si O O O O O O Si O O O O O O O O O O Si Si Si O O Si O O Si O O O Si O O O O O Hf O O Hf O O O O Hf O O O O O O O Hf O Hf O Hf O O Hf O O Hf Hf Hf Hf O Hf Hf O O Hf O O Hf O O O O O O Hf Hf O Hf O O O O O Hf Hf Hf O O Hf O Hf O O Hf O O O O O Y O Y Y O Y O O O Y Eu O O O Y Eu O O", "tags": "10110100000110001001000101100101011111111000110110010101111011101001000121111222212212211111221112221112111221121212212121112112121222221221122211111111111111111111", "positions_angstrom": [[2.214, 9.811, 9.767], [8.428, 9.501, 7.346], [1.337, 2.581, 9.438], [1.609, 4.442, 15.177], [6.46, 1.243, 5.869], [3.736, 2.634, 14.789], [7.334, 5.438, 5.586], [0.918, 10.482, 6.384], [5.293, 10.36, 8.114], [8.407, 6.592, 6.045], [3.147, 2.494, 5.952], [10.304, 2.702, 16.864], [8.604, 9.592, 10.534], [2.041, 4.934, 5.923], [6.105, 4.55, 7.836], [6.341, 0.931, 7.462], [4.825, 10.489, 9.677], [0.314, 2.493, 8.196], [7.405, 8.448, 8.041], [10.006, 10.044, 9.79], [0.814, 1.424, 7.106], [8.409, 8.034, 5.214], [5.873, 8.886, 7.653], [2.88, 6.965, 9.95], [0.693, 5.272, 6.79], [3.443, 10.436, 10.598], [5.803, 1.845, 12.184], [3.574, 0.929, 5.998], [9.287, 2.164, 8.589], [5.282, 2.935, 9.887], [3.861, 0.274, 7.473], [2.648, 1.319, 11.231], [2.281, 0.068, 5.486], [0.808, 9.295, 9.2], [1.374, 5.977, 14.771], [1.613, 4.985, 11.972], [3.187, 5.307, 11.918], [1.38, 6.535, 9.558], [8.844, 1.907, 10.149], [7.017, 4.594, 13.565], [1.628, 9.658, 14.564], [7.872, 6.982, 7.537], [10.147, 10.115, 5.435], [5.003, 0.852, 5.2], [3.89, 9.794, 11.971], [0.455, 7.831, 9.777], [0.218, 3.897, 7.455], [6.243, 3.067, 11.219], [0.74, 8.861, 13.505], [9.927, 5.966, 6.019], [1.153, 6.205, 8.018], [4.998, 7.222, 11.654], [7.592, 0.254, 5.209], [2.853, 6.653, 15.01], [3.555, 4.084, 7.963], [7.816, 3.016, 10.707], [10.6, 6.749, 15.362], [6.262, 4.418, 12.108], [1.273, 2.211, 11.018], [6.264, 4.364, 6.204], [4.041, 6.261, 10.882], [7.921, 0.593, 10.484], [0.877, 5.376, 10.569], [4.898, 4.13, 8.877], [10.165, 1.815, 11.165], [6.743, 2.852, 5.755], [3.355, 4.049, 6.338], [1.448, 3.388, 12.113], [0.94, 9.397, 7.588], [4.732, 4.597, 5.649], [8.635, 9.6, 5.737], [7.702, 8.586, 9.631], [5.188, 9.888, 21.718], [3.064, 6.623, 18.094], [4.991, 8.117, 19.662], [6.7, 5.091, 19.457], [10.314, 2.872, 18.95], [7.957, 1.142, 23.478], [2.659, 9.886, 21.512], [1.417, 2.888, 23.1], [7.956, 8.144, 23.49], [8.094, 4.696, 16.176], [7.956, 4.637, 23.484], [5.513, 4.642, 23.527], [4.988, 10.091, 19.065], [5.513, 8.136, 23.529], [5.192, 2.89, 21.713], [7.864, 6.966, 17.611], [1.317, 9.194, 16.104], [9.224, 4.408, 19.895], [3.82, 4.827, 19.918], [10.4, 9.83, 18.559], [6.662, 2.889, 23.107], [10.435, 9.888, 21.721], [8.452, 2.822, 16.119], [1.422, 8.114, 20.012], [6.831, 2.895, 19.534], [5.515, 1.141, 23.529], [7.908, 6.397, 21.529], [6.66, 9.888, 23.11], [3.298, 9.444, 14.55], [8.813, 8.15, 19.952], [6.882, 9.669, 15.874], [1.411, 6.389, 23.103], [3.103, 2.922, 19.239], [1.617, 10.012, 19.541], [1.4, 1.615, 19.146], [4.074, 8.139, 21.998], [6.656, 6.389, 23.11], [1.312, 4.186, 19.359], [9.317, 1.335, 19.951], [9.321, 8.14, 22.011], [5.133, 2.931, 18.726], [7.906, 9.89, 21.525], [8.513, 6.239, 19.308], [5.191, 6.391, 21.71], [10.769, 4.642, 23.531], [7.92, 5.952, 13.677], [2.71, 8.142, 23.476], [3.856, 1.032, 19.943], [10.437, 6.392, 21.717], [5.028, 6.156, 19.01], [8.502, 10.076, 19.34], [3.067, 9.661, 18.306], [4.077, 4.64, 21.995], [8.041, 9.64, 17.502], [8.032, 2.653, 18.02], [2.663, 2.891, 21.512], [5.4, 5.945, 17.093], [2.71, 4.636, 23.469], [7.063, 6.365, 15.853], [4.078, 1.139, 21.995], [9.324, 4.641, 22.01], [10.77, 1.14, 23.53], [10.439, 2.892, 21.717], [1.415, 9.886, 23.102], [10.405, 6.471, 18.465], [9.327, 1.14, 22.007], [2.71, 1.137, 23.466], [7.943, 0.92, 15.357], [1.668, 6.253, 19.441], [2.66, 6.395, 21.516], [10.768, 8.137, 23.534], [7.912, 2.894, 21.523], [5.688, 7.948, 15.396], [7.806, 3.18, 13.93], [4.831, 8.34, 13.402], [8.605, 9.211, 12.089], [1.729, 2.372, 15.78], [3.98, 1.02, 13.515], [8.284, 8.231, 15.244], [9.919, 8.196, 17.022], [5.31, 9.905, 17.116], [4.856, 5.402, 9.821], [2.934, 3.228, 17.324], [3.518, 8.335, 16.584], [3.947, 4.635, 15.809], [5.98, 10.248, 13.977], [1.622, 0.774, 14.286], [0.909, 5.875, 13.131], [9.501, 7.571, 13.506], [7.633, 0.944, 13.133], [5.857, 4.977, 14.653], [6.664, 0.677, 19.477]]}, "run_times": ["melt and quench of 2 cells with the learned potential PET-MAD, 64 runs (164 atoms): 2,312 to 5,777 s each on 4 vCPUs (AMD EPYC, Intel Xeon).", "r²SCAN relaxation in VASP, 128 runs (164 atoms): 1,114 to 4,416 s each on 16 vCPUs (AMD EPYC, Intel Xeon).", "HSE06 single point in VASP, 4 runs (164 atoms): 1,417 to 2,151 s each on 16 vCPUs (AMD EPYC)."]}